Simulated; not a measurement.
{"formula": "TiCoNiRh", "space_group": "Pmmm", "property": "plasma frequency and Fermi velocity", "method": {"name": "r²SCAN", "program": "The DFT code and BoltzTraP2 26.3.1", "known_error": "In our tests on 28 metals, its plasma frequencies missed the measured ones by 13% in the median and were mostly too high, most of all in the magnets Fe and FeSn, at 1.7 and 2.6 times the measured."}, "notes": ["BoltzTraP2 interpolated the bands from 637 irreducible k-points. The sums over the Fermi surface are at 300 K, without spin–orbit coupling. The plasma frequency is Drude's, unscreened. All electrons are taken to have one mean free path λ, which isn't calculated. Correlations that make electrons heavier are left out.", "These are the figures of the magnetic order that is given, and can change much with that order.", "The remaining notes are on the crystal's structure and ground state.", "r²SCAN puts the magnetic metals Cr, Fe and Co too low in energy beside many of their compounds, so one that has been made can seem unstable, most of all where that element is among its competing phases.", "r²SCAN can give a metal moments that are too large, or that the real one lacks, and can choose the wrong order."], "structure": {"cell": {"a": 3.722, "b": 3.634, "c": 3.699}, "sites": [["Ti", "1a", 0, 0, 0], ["Co", "1d", 0.5, 0, 0.5], ["Ni", "1g", 0, 0.5, 0.5], ["Rh", "1f", 0.5, 0.5, 0]], "relaxed_in": "r²SCAN", "starting_structure": "a calculated one from the Alexandria database"}, "values": {"plasma_frequency_eV": 4.31, "rms_fermi_velocity_1e5_m_per_s": 4.22, "resistivity_times_mean_free_path_1e-16_ohm_m2": 12.0, "lowest_plasma_frequency_eV": 4.02, "highest_plasma_frequency_eV": 4.5, "resistivity_times_mean_free_path_along_best_axis_1e-16_ohm_m2": 11.3, "resistivity_times_mean_free_path_along_worst_axis_1e-16_ohm_m2": 13.2, "spin_polarisation_of_current_percent": -40}, "ground_state": {"method": "r²SCAN", "program": "dft", "energy_above_hull_meV_per_atom": 43, "magnetic_order": "ferromagnetic"}, "notes_on_the_results": {"notes": ["The plasma frequency is 4.50 eV along c, 4.41 along b and 4.02 along a, with a root mean square of 4.31.", "The resistivity times λ is 11.3 × 10⁻¹⁶ Ω m² along c, 11.8 along b and 13.2 along a, with a harmonic mean of 12.0.", "The mean plasma frequency is 2.36 eV for the majority spin and 3.61 eV for the minority spin, which add in squares. In these sums the two spins have 0.12 and 0.38 states per eV and atom, with root-mean-square velocities of 4.75 and 4.04 × 10⁵ m/s. With one relaxation time, the current's spin polarisation is 40%, in favour of the minority spin."]}, "run_times": {"this_property": ["r²SCAN single point with band energies, 3 runs (4 atoms, 4,056 k-points, spin-polarised): from 16 s (bands at 250 k-points) to 17 s (bands at 320 k-points) on 16 vCPUs (AMD EPYC), summing to 50 s.", "BoltzTraP2, band interpolation and Boltzmann transport, 2 runs (4 atoms, 9 bands): 10 s (250 irreducible k-points) and 13 s (637 irreducible k-points) on 4 vCPUs (AMD EPYC).", "Together these used 15 vCPU-minutes."]}}